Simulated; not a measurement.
{"material": "Fm-3m Ag(100) on R32 Ni₃S₂(10-11)", "family": "joints between two conductors", "design": {"substrate": "Ni3S2", "film": "Ag", "fit": 1}, "method": "One abrupt interface between two stoichiometric slabs in vacuum, at 0 K, with the film strained to the substrate. Each crystal was relaxed beforehand in r²SCAN+rVV10 in VASP. The learned potential PET-MAD ranked its faces and endings, and with D3 chose the arrangement, and but for a ferromagnet set the film's thinning and inner displacements and each slab's far face, which DFT holds as they are. r²SCAN+rVV10 in our DFT code (PAW, 480 eV, dipole correction) relaxed up to 6 Å on each side of the interface, and the same atoms of each slab alone, for up to three pairs of endings. The values are those of the pair with the highest work of separation less what its two cuts cost in the potential.", "check_against_measurements": {"summary": "The works were compared with published values for 30 pairs. The 6 pairs of solid elements, whose values rest on estimated surface energies, were 0.27 J/m² off (root mean square), but the 24 of a metal on a carbide, nitride or boride, mostly measured as liquid drops and then raised by 28% (the median by which the solid metals' calculated surface energies exceed their liquids' measured surface tensions), were 1.3 J/m² too high on average, and their differences hardly beat predicting none (1.15 against 1.26 J/m²). The work functions of 41 faces, nearly all of elements, were 0.31 eV off, and 0.11 eV too low on average. Works between other compounds, and the distance, are unchecked. About a fifth of the library was added after this comparison: most of its magnets, ordered alloys and semimetals, every crystal of over 24 atoms, and those with Pr, Nd or a noble gas.", "properties": {"work of separation": {"bar": "missed, with an error in a change of 1.18 J/m², against a bar of 0.45 and 1.44 for predicting no change", "least_change_taken_as_resolved": "1.45 J/m²"}, "contact potential": {"bar": "missed, with an error in a change of 0.41 eV, against a bar of 0.30 and 0.82 for predicting no change", "least_change_taken_as_resolved": "0.45 eV"}}}, "warnings": ["Nothing tests whether the two crystals would react, or whether this interface could be grown. Other faces, endings or oxygen contents can give very different values."], "substrate": {"formula": "Ni3S2", "space_group": "R32", "lattice_lengths_A": [5.659, 5.659, 7.032], "face": "(10-11)", "cells_in_the_ending": 1, "outer_planes_before_relaxing": "NiS, Ni at 1.0 Å, NiS at 2.0 Å", "bare_work_function_eV": 4.69}, "film": {"formula": "Ag", "space_group": "Fm-3m", "lattice_lengths_A": [4.083, 4.083, 4.083], "face": "(100)", "cells_in_the_ending": 1, "outer_planes_before_relaxing": "Ag, Ag at 2.0 Å", "bare_work_function_eV": 4.31}, "fit": "2 cells of Ag(100) on 1 of Ni₃S₂(10-11), with [010] along [1-10-1], in 16.2 Å² and 27 atoms; the film is strained by −1.0% and −2.0% in the plane and +2.1% along its normal", "values": {"work_of_separation_J_per_m2": 1.54, "shortest_distance_across_A": 2.57, "contact_potential_eV": -0.38}, "standard_errors": {}, "definitions": {"work_of_separation_J_per_m2": "The energy to part the interface into two relaxed slabs, with the film still strained.", "shortest_distance_across_A": "The shortest distance between an atom of the substrate and one of the film.", "contact_potential_eV": "The film's work function less the substrate's, on the bare faces that join."}, "search": ["the learned potential PET-MAD, with D3's dispersion, relaxed 32 placings, and has a work of separation of 1.64 J/m² for this one", "Ni₃S₂ ends, before relaxing and in one cell of its face, in NiS, Ni at 1.0 Å, NiS at 2.0 Å"], "other_endings": [], "bonding": "shortest distance across 2.57 Å (Ag–S, the film's atom first); contacts within 1.17 times their covalent radii and 0.7 Å of both atoms' shortest: Ag–S 6.2 per nm² at 2.57 Å, Ag–Ni 24.7 per nm² at 2.72–2.98 Å", "structure": {"cell_A": [[4.021, 0.0, 0.0], [0.039, 4.021, 0.0], [0.0, 0.0, 35.84]], "symbols": "Ni S Ni S Ni Ni S Ni S Ni Ni S Ni S Ni Ag Ag Ag Ag Ag Ag Ag Ag Ag Ag Ag Ag", "substrate_atoms": 15, "positions_from_the_learned_potential_A": [[3.02, 0.22, 6.76], [1.02, 1.05, 6.63], [1.1, 3.07, 7.62], [3.12, 3.1, 8.65], [0.12, 1.11, 8.72], [3.05, 0.04, 10.65], [1.07, 1.04, 10.69], [1.09, 3.03, 11.67], [3.09, 3.05, 12.65], [0.04, 1.05, 12.7], [2.97, 0.0, 14.64], [0.98, 0.99, 14.71], [1.02, 2.99, 15.73], [3.02, 3.01, 16.61], [3.91, 1.0, 16.77], [0.08, 0.94, 29.21], [0.1, 2.95, 27.16], [0.08, 0.94, 25.07], [0.1, 2.95, 22.99], [0.08, 0.94, 20.9], [0.13, 2.96, 18.9], [2.11, 2.95, 29.21], [2.09, 0.94, 27.16], [2.11, 2.95, 25.07], [2.1, 0.94, 22.99], [2.11, 2.95, 20.92], [2.06, 0.95, 18.81]], "relaxed_positions_A": [[3.02, 0.22, 6.76], [1.02, 1.05, 6.63], [1.1, 3.07, 7.62], [3.12, 3.1, 8.65], [0.12, 1.11, 8.72], [3.05, 0.04, 10.65], [1.07, 1.04, 10.69], [1.09, 3.03, 11.67], [3.09, 3.05, 12.65], [0.04, 1.05, 12.7], [2.97, 0.01, 14.65], [0.97, 1.0, 14.72], [1.02, 2.98, 15.74], [3.03, 3.03, 16.62], [3.93, 1.01, 16.78], [0.09, 0.94, 29.22], [0.1, 2.95, 27.16], [0.09, 0.94, 25.07], [0.11, 2.95, 22.99], [0.09, 0.94, 20.91], [0.16, 2.96, 18.91], [2.12, 2.95, 29.22], [2.1, 0.94, 27.16], [2.12, 2.95, 25.07], [2.1, 0.94, 23.0], [2.12, 2.95, 20.94], [2.07, 0.94, 18.77]], "largest_force_eV_per_A": 0.023}, "run_times": ["structure search with the learned potential PET-MAD and D3 (27 atoms): 59 s on 16 vCPUs (AMD EPYC).", "r²SCAN+rVV10 relaxation of a slab in our DFT code, 3 runs (12 to 27 atoms): 14 to 81 s each on 16 vCPUs (Intel Xeon).", "r²SCAN+rVV10 single point of a slab in our DFT code, 3 runs (12 to 27 atoms): 9 to 55 s each on 16 vCPUs (AMD EPYC, Intel Xeon)."]}